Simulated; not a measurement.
{"formula": "Cs3SbBr7", "space_group": "P4/mbm", "property": "Mössbauer parameters", "of": {"nucleus": "121Sb"}, "method": {"name": "r²SCAN+rVV10", "program": "dft", "known_error": "In our tests its isomer shifts missed 16 measured ones by 0.5 mm/s on average, and its quadrupole couplings missed 83 measured ones of various elements, three of them Sb's, by 10% in the median."}, "notes": ["The parameters are for atoms at rest. Velocities are for the γ ray of 37.13 keV. The coupling is eQVzz, for the ground level's tabulated quadrupole moment Q of −543 mb (Stone, IAEA, INDC(NDS)-0833, 2021).", "The hyperfine field rests on the calculated magnetic order, leaves out its orbital and dipolar parts, and isn't given as a value. At Sb in Pd₂MnSb it was 15% too large (Phys. Rev. C 13, OSTI 7362589).", "The isomer shift is against InSb, from the density at the nucleus by a straight line that is fitted to the measured shifts of 16 sites. In our tests that line put InSb itself at +0.47 mm/s, and not at zero. How well it ranks similar crystals hasn't been tested.", "Spin–orbit coupling is left out, which can move the gradients at and beside Sb. In our tests it moved some heavy elements' by next to nothing, and Bi's in Bi₂Se₃ by over half.", "The gradients are those of the magnetic state, whose order, uneven filling of the orbitals or slight distortion can give a site a gradient or an asymmetry that the structure's symmetry forbids.", "The remaining notes are on the crystal's structure and ground state.", "r²SCAN+rVV10 can choose the wrong magnetic order, or give one to a crystal that really has none."], "caution": "The crystal's structure or ground state is in some doubt; see the notes after the results.", "values": {"sites": {"Sb": {"isomer_shift_mm_per_s": -4.43, "quadrupole_coupling_mm_per_s": 1.46, "Vzz_1e21_V_per_m2": -3.32, "asymmetry": 0.11, "Vzz_axis": "at right angles to c (towards a neighbouring Br)", "contact_hyperfine_field_T": null}}}, "structure": {"cell": {"a": 10.641, "c": 7.573}, "sites": [["Cs", "2a", 0, 0, 0], ["Cs", "4h", 0.1738, 0.6738, 0.5], ["Sb", "2d", 0, 0.5, 0], ["Br", "2b", 0, 0, 0.5], ["Br", "4g", 0.1776, 0.6776, 0], ["Br", "8k", 0.3774, 0.8774, 0.2575]], "relaxed_in": "r²SCAN+rVV10", "starting_structure": "a calculated one from the Alexandria database"}, "ground_state": {"method": "r²SCAN+rVV10", "program": "dft", "energy_above_hull_meV_per_atom": 60, "magnetic_order": "antiferromagnetic"}, "notes_on_the_results": {"notes": ["At Sb the calculation gives a contact hyperfine field of size 401.8 T.", "By Löwdin's projections, Sb's valence shell holds 1.72 s and 2.24 p electrons, of which the p orbital along the axis of Vzz holds 0.76 electrons, and the two across it 0.74 each on average. These counts move charge from anions to cations, so they compare only between sites with like neighbours, and to about 0.03 electron. In our tests an imbalance of under 0.2 electron followed the gradient poorly. In a few test crystals an s electron was worth about −19 mm/s of shift, and a p electron +1.", "The remaining notes are on the crystal's structure and ground state.", "The ground state's band edges weren't searched for again with spin–orbit coupling, so its gap with that may be too wide.", "In r²SCAN+rVV10, a gap as narrow as this crystal's is often half the real one, or less.", "By the formula's charges, its Sb has a partly filled s shell, so in the real crystal those ions may split into two valences, and have no moments. In our tests the lowest forms of BaBiO₃, SrBiO₃ and BiO₂ had two Bi sites and no moments."]}, "run_times": {"this_property": ["r²SCAN+rVV10 single point with electric field gradients (44 atoms, 64 k-points, spin-polarised): 3.0 min on 16 vCPUs (Intel Xeon).", "r²SCAN+rVV10 single point (44 atoms, 64 k-points, spin-polarised): 4.7 min on 16 vCPUs (Intel Xeon).", "Together these used 2.1 vCPU-hours."]}}